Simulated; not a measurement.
{"formula": "LaAuZn3", "space_group": "I4mm", "property": "plasma frequency and Fermi velocity", "method": {"name": "r²SCAN", "program": "The DFT code and BoltzTraP2 26.3.1", "known_error": "In our tests on 28 metals, its plasma frequencies missed the measured ones by 13% in the median and were mostly too high, most of all in the magnets Fe and FeSn, at 1.7 and 2.6 times the measured."}, "notes": ["BoltzTraP2 interpolated the bands from 444 irreducible k-points. The sums over the Fermi surface are at 300 K, without spin–orbit coupling. The plasma frequency is Drude's, unscreened. All electrons are taken to have one mean free path λ, which isn't calculated. Correlations that make electrons heavier are left out."], "values": {"plasma_frequency_eV": 5.1, "rms_fermi_velocity_1e5_m_per_s": 5.42, "resistivity_times_mean_free_path_1e-16_ohm_m2": 11.1, "lowest_plasma_frequency_eV": 4.5, "highest_plasma_frequency_eV": 5.37, "resistivity_times_mean_free_path_along_best_axis_1e-16_ohm_m2": 9.57, "resistivity_times_mean_free_path_along_worst_axis_1e-16_ohm_m2": 16.2}, "structure": {"cell": {"a": 4.308, "c": 10.811}, "sites": [["La", "2a", 0, 0, 0], ["Au", "2a", 0, 0, 0.3838], ["Zn", "2a", 0, 0, 0.6217], ["Zn", "4b", 0, 0.5, 0.2442]], "relaxed_in": "r²SCAN", "starting_structure": "a calculated one from the Alexandria database"}, "ground_state": {"method": "r²SCAN", "program": "dft", "energy_above_hull_meV_per_atom": 19, "magnetic_order": "none"}, "notes_on_the_results": {"notes": ["The plasma frequency is 5.37 eV in the ab plane and 4.50 along c, with a root mean square of 5.10. On their own k-mesh, these sums have 0.68 states per eV and atom at the Fermi level.", "The resistivity times λ is 9.57 × 10⁻¹⁶ Ω m² in the ab plane and 16.2 along c, with a harmonic mean of 11.1."]}, "run_times": {"this_property": ["r²SCAN single point with band energies, 4 runs (5 atoms, 512 k-points): from 14 s (bands at 89 k-points) to 32 s (bands at 320 k-points) on 4 vCPUs (AMD EPYC), summing to 94 s.", "r²SCAN single point with band energies (5 atoms, 512 k-points, bands at 444 k-points): 11 s on 16 vCPUs (AMD EPYC).", "BoltzTraP2, band interpolation and Boltzmann transport, 3 runs (5 atoms, 5 bands): from 9 s (89 irreducible k-points) to 13 s (444 irreducible k-points) on 4 vCPUs (Intel Xeon), summing to 32 s.", "Together these used 11 vCPU-minutes."]}}